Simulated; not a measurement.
{"formula": "Pd8Al21", "space_group": "I4_1/a", "property": "relaxed structure and formation energy", "method": {"name": "r²SCAN", "program": "dft", "known_error": "On alloys and other crystals with few anions or none in our tests, it missed measured formation enthalpies by 0.05 eV per atom and volumes by 1.5% on average."}, "notes": ["A learned potential took the relaxation's first steps, and DFT finished it. No distortion of lower symmetry was looked for, except any that an order of spins or orbitals brings, so the crystal may be unstable against one.", "The hull is built from a list of measured and predicted phases of these elements, in the same method. Most of those were relaxed by a learned potential and then loosely by DFT, which in a few left the potential's cell as it was.", "In our tests the cohesive energies of 22 transition metals missed by 0.4 eV per atom on average, and a compound carries its elements' errors in proportion.", "The states at the Fermi level are averaged over about 0.1 eV.", "A label such as Pd1 counts that element's sites, in the structure's order.", "The formation energy is relative to fcc Pd (ferromagnetic in r²SCAN, unlike the real metal; the moments lower it by about 10 meV per atom) and fcc Al.", "Our list of phases has no other structure of this formula, so none was compared."], "values": {"formation_energy_eV_per_atom": -0.556, "energy_above_hull_meV_per_atom": 0, "cohesive_energy_eV_per_atom": 4.29, "band_gap_eV": 0.0, "states_at_fermi_level_per_eV_per_atom": 0.23, "unenhanced_sommerfeld_coefficient_mJ_per_K2_per_mol_of_atoms": 0.55, "density_g_per_cm3": 5.23, "volume_Å3_per_atom": 15.51, "magnetic_order": "none", "dimensions_of_bonding": 3, "is_polar": false, "nearest_neighbours_Å": {"Pd–Al": 2.54}, "neighbours": {"Pd1": "10 Al at 2.56 to 2.73 Å", "Pd2": "10 Al (9 at 2.54 to 2.67 and 1 at 3.06 Å)", "Al1": "4 Pd at 2.66 Å and 8 Al (4 at 2.84 and 4 at 2.87 Å) [distorted cuboctahedron]", "Al2 and Al5": "4 Pd at 2.56 to 2.68 Å and 8 Al at 2.69 to 3.22 Å", "Al3": "3 Pd (1 at 2.58, 1 at 2.64 and 1 at 2.72 Å) and 8 Al at 2.67 to 2.92 Å", "Al4": "4 Pd (3 at 2.54 to 2.73 and 1 at 3.06 Å) and 10 Al at 2.67 to 3.25 Å", "Al6": "4 Pd at 2.57 to 2.73 Å and 8 Al at 2.76 to 3.25 Å"}, "shortest_distances_of_other_pairs_Å": {"Pd–Pd": 3.9}, "lowest_mixture_of_other_formulas": [{"formula": "Pd2Al3", "space_group": "P-3m1", "share_of_atoms": 0.69, "formation_energy_eV_per_atom": -0.804, "structure_is_from": "the Materials Project"}, {"formula": "Al", "share_of_atoms": 0.31}], "energy_above_that_mixture_meV_per_atom": -2}, "structure": {"origin_choice": 2, "cell": {"a": 12.979, "c": 10.683}, "sites": [["Pd", "16f", 0.0933, 0.1195, 0.9694], ["Pd", "16f", 0.0999, 0.4635, 0.6688], ["Al", "4a", 0, 0.25, 0.125], ["Al", "16f", 0.0089, 0.4679, 0.145], ["Al", "16f", 0.054, 0.1608, 0.7249], ["Al", "16f", 0.0712, 0.1565, 0.3524], ["Al", "16f", 0.0865, 0.498, 0.4266], ["Al", "16f", 0.2104, 0.0319, 0.1492]], "relaxed_in": "r²SCAN", "before_relaxation": {"source": "a calculated one from the Materials Project", "space_group": "I4_1/a", "origin_choice": 2, "cell": {"a": 12.974, "c": 10.678}, "sites": [["Pd", "16f", 0.0932, 0.1197, 0.9694], ["Pd", "16f", 0.0998, 0.4633, 0.6696], ["Al", "4a", 0, 0.25, 0.125], ["Al", "16f", 0.0088, 0.4679, 0.1447], ["Al", "16f", 0.0541, 0.1609, 0.725], ["Al", "16f", 0.0712, 0.1564, 0.3529], ["Al", "16f", 0.0863, 0.498, 0.4268], ["Al", "16f", 0.2106, 0.0319, 0.1486]]}}, "notes_on_the_results": {"notes": ["The relaxed crystal is itself among the listed phases, one from the Materials Project, and the Materials Project or the COD lists a sample in its space group.", "No moments survive from a start with parallel spins."]}, "run_times": {"relaxation_and_ground_state": ["The learned potential PET-MAD, first guess at the structure, which DFT may not use (58 atoms): 12 s on 4 vCPUs (Intel Xeon).", "r²SCAN single point, 4 runs (58 atoms): from 23 s (96 k-points) to 68 s (3×3×3 k-mesh, spin-polarised) on 16 vCPUs, summing to 2.5 min.", "r²SCAN relaxation (58 atoms, 45 k-points, 5 steps): 75 s on 16 vCPUs (AMD EPYC).", "r²SCAN single point with band energies (58 atoms, 45 k-points, bands at 42 k-points): 42 s on 16 vCPUs (AMD EPYC).", "Together these used 72 vCPU-minutes."]}}